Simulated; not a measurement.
{"material": "amorphous Zn₆₀In₃₀W₁₀ oxide", "nominal_atomic_percent": {"In": 12.77, "O": 57.45, "W": 4.26, "Zn": 25.53}, "how_its_cells_were_made": "The learned potential PET-MAD-S 1.6 cooled 6 melts of about 99 atoms (starting temperature 3000 to 3500 K) at 66 to 76 K/ps, with its pressure corrected to DFT's, to 45% of their starting temperature, and then to 300 K in a few ps. VASP, in r²SCAN+rVV10 without spin, then relaxed each glass's atoms and volume at 0 K. Springs kept the hot anions from pairing. So fast a quench leaves more disorder than a real glass has, and the composition may really crystallise or unmix.", "cell": "Number 6 of 6. One cell's values scatter about the glass's.", "atoms_in_the_cell": {"In": 12, "O": 55, "W": 4, "Zn": 25}, "structure": {"method": "A learned potential's quench, last relaxed in r²SCAN+rVV10 by our DFT code.", "cubic_cell_side_angstrom": 10.707, "positions_angstrom": {"In": [[7.86, 7.41, 2.62], [1.52, 0.1, 6.31], [7.14, 5.93, 10.01], [10.32, 8.49, 8.77], [7.15, 4.32, 4.66], [0.12, 8.23, 3.51], [9.78, 3.03, 10.11], [4.04, 3.29, 5.49], [4.68, 3.85, 9.91], [4.71, 2.35, 2.21], [1.87, 3.65, 1.86], [10.16, 6.06, 0.63]], "O": [[9.76, 6.57, 2.61], [5.49, 4.76, 5.76], [3.58, 10.22, 6.85], [5.87, 8.07, 2.66], [9.14, 4.4, 8.17], [10.05, 0.52, 6.47], [3.46, 3.92, 8.16], [9.65, 7.06, 7.3], [10.03, 9.94, 2.49], [5.54, 10.12, 8.7], [6.8, 5.52, 2.84], [8.56, 4.69, 0.14], [3.47, 5.49, 2.74], [0.5, 4.27, 0.42], [3.22, 2.77, 3.6], [2.16, 2.15, 6.22], [10.54, 3.79, 5.8], [1.75, 10.41, 0.86], [0.65, 2.06, 2.97], [1.8, 7.51, 2.49], [0.95, 5.36, 7.75], [8.69, 3.72, 3.32], [8.77, 5.59, 5.44], [0.94, 10.05, 4.47], [5.06, 1.58, 6.29], [8.76, 8.5, 4.35], [6.38, 7.68, 6.09], [6.24, 4.76, 8.54], [0.53, 7.44, 10.29], [7.28, 10.32, 0.65], [5.79, 10.36, 4.18], [3.15, 0.86, 9.1], [1.24, 9.5, 7.95], [8.23, 7.41, 0.48], [5.96, 2.49, 4.0], [6.37, 7.62, 9.07], [3.35, 8.7, 10.16], [7.09, 0.05, 6.52], [1.15, 4.73, 3.46], [10.08, 10.33, 9.87], [5.48, 2.09, 8.85], [0.5, 2.05, 8.94], [8.21, 1.95, 9.04], [8.39, 9.24, 8.33], [8.25, 0.97, 4.14], [3.9, 7.02, 7.89], [5.14, 5.79, 0.19], [4.69, 0.43, 1.54], [7.59, 2.69, 6.09], [8.99, 1.83, 0.97], [6.19, 3.02, 0.81], [3.4, 3.04, 0.66], [0.85, 6.82, 4.93], [2.81, 5.09, 5.47], [3.62, 7.56, 4.64]], "W": [[6.65, 0.99, 5.06], [10.08, 5.25, 6.95], [2.47, 6.31, 4.07], [4.58, 0.7, 7.98]], "Zn": [[9.44, 2.26, 6.17], [5.11, 6.2, 2.11], [1.36, 2.98, 4.6], [2.97, 8.7, 8.1], [7.6, 4.01, 1.72], [1.13, 0.41, 9.8], [6.66, 8.95, 7.51], [5.98, 9.9, 2.06], [2.82, 5.58, 7.38], [5.56, 6.12, 7.13], [1.1, 0.21, 2.61], [8.31, 7.49, 5.89], [3.6, 10.5, 0.2], [9.05, 0.39, 8.27], [9.57, 10.32, 4.68], [7.05, 3.11, 7.93], [1.85, 8.36, 0.72], [4.56, 7.3, 9.8], [1.92, 2.88, 8.12], [7.48, 8.92, 10.09], [5.35, 8.4, 4.6], [9.44, 2.02, 2.82], [7.15, 1.5, 10.7], [9.28, 10.53, 0.88], [10.02, 5.06, 3.85]]}}, "density": {"method": "The volume that VASP's r²SCAN+rVV10 gave after the learned potential's quench.", "known_error": "It was 4% from the measured density (root mean square) in 45 oxide glasses and dense films.", "g_per_cm3": 6.26}, "thermal_conductivity": {"method": "Calculated by the harmonic theory of Allen and Feldman, in r²SCAN+rVV10 without spin, by our plane-wave PAW DFT code. That relaxed the cell's atoms again at its volume, to 0.003 eV/Å, and found its force constants by perturbation theory, at 500 eV and Γ. They were interpolated to 4×4×4 wavevectors, with the long-ranged forces of the Born charges. A mode's diffusivity sums its couplings to the others by the heat flux, and we gave that sum's delta function a Gaussian's standard deviation of 0.98 meV, which is four spacings of the lower half of the modes. The modes have Bose–Einstein statistics, and the structure is frozen at every temperature. Anharmonicity, the long free paths of sound waves, any electrons' heat and a film's interfaces are left out.", "known_error": "It usually reads low, and it failed its check on films. For about 55 bulk oxide glasses at room temperature, it gave a median 0.8 of the measured value, and 0.65 to 1.1 for eight in ten. About a quarter of those were measured as diffusivities, which we multiplied by our own heat capacities. For 19 oxide and nitride films the median was 0.8 too, but that range was 0.5 to 1.6, and it predicted the changes between one laboratory's films no better than assuming none. In–Zn and In–Ga–Zn oxides read 0.45 to 0.75, and no oxide of Hf or Zr could be checked. Other temperatures are nearly unchecked, and the cold values can be much lower still, as Si₃N₄'s was at 100 K.", "at_300_k_w_per_m_k": 0.69, "along_x_y_and_z_at_300_k_w_per_m_k": [0.719, 0.708, 0.643], "by_temperature_w_per_m_k": {"100 K": 0.414, "150 K": 0.527, "200 K": 0.603, "250 K": 0.654, "300 K": 0.69, "400 K": 0.733, "500 K": 0.756, "600 K": 0.77}}, "dielectric_response": {"method": "Perturbation theory in r²SCAN+rVV10 by our DFT code, on a shifted 2×2×2 mesh, with the ions' part from the harmonic modes at Γ. One soft mode can dominate that part in a cell.", "known_error": "These weren't themselves checked against measurements. In 356 oxide cells both constants were a median 2% above those of a method in VASP, whose static constant erred by about 25% against measured oxides. That one was 1.6 to 1.8 times too high for five of nine films with much La or Zr, and only 0.4 to 0.6 of the four highest measured constants, those of Nb₂O₅, SrTa₂O₆, LaLuO₃ and a bismuth borate.", "electronic_dielectric_constant": 4.31, "static_dielectric_constant": 14.1, "mean_born_charges_e": {"In": 3.23, "O": -2.12, "W": 5.96, "Zn": 2.16}}, "run_times": ["r²SCAN+rVV10 relaxation, perturbation theory with a field and Allen–Feldman sums in our DFT code (96 atoms): 570 s on 16 vCPUs (AMD EPYC)."]}